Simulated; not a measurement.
{"formula": "NiRh4Ga5", "space_group": "P4/mmm", "property": "relaxed structure and formation energy", "method": {"name": "r²SCAN", "program": "dft", "known_error": "On alloys and other crystals with few anions or none in our tests, it missed measured formation enthalpies by 0.05 eV per atom and volumes by 1.5% on average. Its competing phases and elements may have used any of our builds. Put on one zero, their energies agreed within 0.13 meV per atom in nine of ten, but about one magnetic run in fifty ended in another state."}, "notes": ["A learned potential took the relaxation's first steps, and DFT finished it. No distortion of lower symmetry was looked for, except any that an order of spins or orbitals brings, so the crystal may be unstable against one.", "The hull is built from a list of measured and predicted phases of these elements, in the same method. Most of those were relaxed by a learned potential and then loosely by DFT, which in a few left the potential's cell as it was.", "In our tests the cohesive energies of 22 transition metals missed by 0.4 eV per atom on average, and a compound carries its elements' errors in proportion.", "The states at the Fermi level are averaged over about 0.1 eV.", "A label such as Rh1 counts that element's sites, in the structure's order.", "The formation energy is relative to ferromagnetic fcc Ni, fcc Rh and α-Ga.", "Our list of phases has no other structure of this formula, so none was compared."], "values": {"formation_energy_eV_per_atom": -0.644, "energy_above_hull_meV_per_atom": 18, "cohesive_energy_eV_per_atom": 4.71, "band_gap_eV": 0.0, "states_at_fermi_level_per_eV_per_atom": 0.41, "unenhanced_sommerfeld_coefficient_mJ_per_K2_per_mol_of_atoms": 0.96, "density_g_per_cm3": 10.28, "volume_Å3_per_atom": 13.23, "magnetic_order": "none", "dimensions_of_bonding": 3, "is_polar": false, "nearest_neighbours_Å": {"Ni–Ga": 2.51, "Rh–Ga": 2.59}, "neighbours": {"Ni": "8 Ga at 2.51 Å and 2 Rh at 2.85 Å", "Rh1": "8 Ga (4 at 2.59 and 4 at 2.60 Å), 1 Ni at 2.85 Å and 5 Rh (4 at 3.00 and 1 at 3.01 Å)", "Rh2": "8 Ga at 2.60 Å and 6 Rh (4 at 3.00 and 2 at 3.01 Å)", "Ga1": "8 Rh at 2.60 Å and 6 Ga (4 at 3.00 and 2 at 3.02 Å)", "Ga2": "4 Ni at 2.51 Å, 4 Rh at 2.60 Å and 6 Ga (1 at 2.68 and 5 at 3.00 Å)", "Ga3": "8 Rh (4 at 2.59 and 4 at 2.60 Å) and 6 Ga (5 at 3.00 and 1 at 3.02 Å)"}, "shortest_distances_of_other_pairs_Å": {"Ni–Ni": 3.0}, "lowest_mixture_of_other_formulas": [{"formula": "RhGa", "space_group": "Pm-3m", "share_of_atoms": 0.8, "formation_energy_eV_per_atom": -0.727, "structure_is_from": "the Materials Project"}, {"formula": "NiGa", "space_group": "P6/mmm", "share_of_atoms": 0.2, "formation_energy_eV_per_atom": -0.402, "structure_is_by_analogy": true}], "energy_above_that_mixture_meV_per_atom": 18}, "structure": {"cell": {"a": 2.999, "c": 14.712}, "sites": [["Ni", "1a", 0, 0, 0], ["Rh", "2g", 0, 0, 0.1935], ["Rh", "2g", 0, 0, 0.3978], ["Ga", "1d", 0.5, 0.5, 0.5], ["Ga", "2h", 0.5, 0.5, 0.091], ["Ga", "2h", 0.5, 0.5, 0.295]], "relaxed_in": "r²SCAN", "before_relaxation": {"source": "a calculated one from the Alexandria database", "space_group": "P4/mmm", "cell": {"a": 3.016, "c": 15.14}, "sites": [["Ni", "1a", 0, 0, 0], ["Rh", "2g", 0, 0, 0.1951], ["Rh", "2g", 0, 0, 0.3986], ["Ga", "1d", 0.5, 0.5, 0.5], ["Ga", "2h", 0.5, 0.5, 0.0918], ["Ga", "2h", 0.5, 0.5, 0.2959]]}}, "notes_on_the_results": {"notes": ["The NiGa in the mixture lies 41 meV per atom below a measured form, which is in space group Pm-3m (COD 1523760).", "The relaxed crystal is itself among the listed phases, one from Alexandria.", "No lower state came from starting with parallel or opposed spins. The first, coarse run had moments, which died in the relaxation."]}, "run_times": {"relaxation_and_ground_state": ["The learned potential PET-OMat, first guess at the structure, which DFT may not use (10 atoms): 9 s on 4 vCPUs (AMD EPYC).", "r²SCAN single point, 6 runs (10 atoms): from 9 s (64 k-points, spin-polarised) to 24 s (288 k-points, spin-polarised, light settings) on 4 vCPUs (AMD EPYC), summing to 89 s.", "r²SCAN single point, 4 runs (20 atoms, 144 k-points, spin-polarised, light settings): 11 to 21 s each on 16 vCPUs (AMD EPYC), summing to 61 s.", "r²SCAN relaxation, 2 runs (10 atoms, 288 k-points, spin-polarised, 6 steps): 19 s each on 16 vCPUs (AMD EPYC).", "r²SCAN single point with band energies (10 atoms, 324 k-points, bands at 169 k-points): 10 s on 16 vCPUs (AMD EPYC).", "Together these used 36 vCPU-minutes."]}}